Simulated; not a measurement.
{"formula": "BaPd8P4", "space_group": "I4/m", "property": "relaxed structure and formation energy", "method": {"name": "r²SCAN", "program": "dft", "known_error": "On compounds other than oxides and halides in our tests, it missed measured formation enthalpies by 0.06 eV per atom and volumes by 1.6% on average. Its competing phases and elements may have used any of our builds. Put on one zero, their energies agreed within 0.13 meV per atom in nine of ten, but about one magnetic run in fifty ended in another state."}, "notes": ["A learned potential took the relaxation's first steps, and DFT finished it. No distortion of lower symmetry was looked for, except any that an order of spins or orbitals brings, so the crystal may be unstable against one.", "The hull is built from a list of measured and predicted phases of these elements, in the same method. Most of those were relaxed by a learned potential and then loosely by DFT, which in a few left the potential's cell as it was.", "In our tests the cohesive energies of 22 transition metals missed by 0.4 eV per atom on average, and a compound carries its elements' errors in proportion.", "The states at the Fermi level are averaged over about 0.1 eV.", "A label such as Pd1 counts that element's sites, in the structure's order.", "The formation energy is relative to bcc Ba, fcc Pd (ferromagnetic in r²SCAN, unlike the real metal; the moments lower that metal by about 10 meV per Pd atom) and black P (measured enthalpies usually start from red P or else from white P, which lies higher).", "Our list of phases has no other structure of this formula, so none was compared."], "structure": {"cell": {"a": 10.512, "c": 4.078}, "sites": [["Ba", "2a", 0, 0, 0], ["Pd", "8h", 0.0184, 0.3588, 0], ["Pd", "8h", 0.2511, 0.6587, 0], ["P", "8h", 0.2304, 0.4354, 0]], "relaxed_in": "r²SCAN", "before_relaxation": {"source": "a guess, made by putting other elements into another crystal's structure, and relaxing or resizing it with learned potentials", "space_group": "I4/m", "cell": {"a": 10.489, "c": 4.111}, "sites": [["Ba", "2a", 0, 0, 0], ["Pd", "8h", 0.0126, 0.3594, 0], ["Pd", "8h", 0.2524, 0.6584, 0], ["P", "8h", 0.228, 0.4356, 0]]}}, "values": {"formation_energy_eV_per_atom": -0.676, "energy_above_hull_meV_per_atom": 0, "cohesive_energy_eV_per_atom": 4.4, "band_gap_eV": 0.0, "states_at_fermi_level_per_eV_per_atom": 0.39, "unenhanced_sommerfeld_coefficient_mJ_per_K2_per_mol_of_atoms": 0.93, "density_g_per_cm3": 8.2, "volume_Å3_per_atom": 17.33, "magnetic_order": "none", "dimensions_of_bonding": 3, "is_polar": false, "nearest_neighbours_Å": {"Pd–P": 2.26, "Ba–P": 3.56}, "neighbours": {"Ba": "8 P at 3.56 Å [BaP₈ cube]", "Pd1": "3 P (1 at 2.37 and 2 at 2.41 Å) and 8 Pd at 2.77 to 2.99 Å", "Pd2": "4 P (1 at 2.26, 1 at 2.36 and 2 at 2.93 Å, the nearest two 126° apart) and 5 Pd (2 at 2.77, 2 at 2.80 and 1 at 2.84 Å)", "P": "7 Pd (5 at 2.26 to 2.41 and 2 at 2.93 Å) and 2 Ba at 3.56 Å"}, "shortest_distances_of_other_pairs_Å": {"Ba–Pd": 3.71}, "lowest_mixture_of_other_formulas": [{"formula": "BaPd5P3", "space_group": "Cmcm", "share_of_atoms": 0.692, "formation_energy_eV_per_atom": -0.736, "structure_is_from": "Alexandria"}, {"formula": "Pd3P", "space_group": "Pnma", "share_of_atoms": 0.308, "formation_energy_eV_per_atom": -0.509, "structure_is_from": "the Materials Project"}], "energy_above_that_mixture_meV_per_atom": -10}, "notes_on_the_results": {"notes": ["Through its 8 P, Ba shares faces with 2 Ba, edges with 16 Pd, and corners with 24 Pd. Through its 3 P, Pd1 shares edges with 1 Ba and 3 Pd, and corners with 4 Ba and 12 Pd (Pd–P–Pd 76 to 137°). Through its 4 P, Pd2 shares edges with 3 Ba and 5 Pd, and corners with 2 Ba and 14 Pd (Pd–P–Pd 88 to 144°).", "The relaxed crystal is itself among the listed phases, one built by analogy with a form of BaCu₈P₄.", "No lower state came from starting with parallel spins."]}, "run_times": {"relaxation_and_ground_state": ["The learned potential PET-MAD, first guess at the structure, which DFT may not use (13 atoms): 16 s on 4 vCPUs (AMD EPYC).", "r²SCAN single point, 4 runs (13 atoms): from 9 s (160 k-points, light settings) to 21 s (160 k-points, spin-polarised, light settings) on 4 vCPUs (AMD EPYC), summing to 59 s.", "r²SCAN single point (13 atoms, 375 k-points): 9 s on 16 vCPUs (AMD EPYC).", "r²SCAN relaxation (13 atoms, 160 k-points, 5 steps): 8 s on 16 vCPUs (AMD EPYC).", "r²SCAN single point with band energies (13 atoms, 192 k-points, bands at 166 k-points): 16 s on 16 vCPUs (AMD EPYC).", "Together these used 14 vCPU-minutes."]}}